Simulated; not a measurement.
{"series": "The ions of TiCl2(NH2)ₙ, in the gas", "what_changes": "the number of NH2 ligands, n", "about": "These values are gathered from the members' own records, and the series may have further members that aren't given here. A pair of members is compared in the methods that have both. The methods disagree on it if two put it in opposite orders, each by more than any stated margin, and it's otherwise too close to tell if one is within that margin. Signs are counted likewise. A percentage is null where the mean size is within the margin. Agreement between methods doesn't show that they're right.", "quantities": [{"quantity": "the vertical ionisation energy, in eV", "methods_and_checks": ["Single points in PySCF, in a triple-zeta basis with diffuse functions (quadruple zeta for CCSD(T)), on ωB97X-D3(BJ) structures, with a shared spin–orbit shift and, unless the value is vertical, zero-point energy. A member may never have been made. The check that follows covers only the members that are marked as within it. On 24 measured vertical ionisation energies of transition metals' compounds (d⁰ and d¹⁰ halides and oxides, metallocenes and two carbonyls), ωB97M-V is off by a mean of 0.22 eV (2.3%), which passes the limit of 5% that was set beforehand, as do its trends."], "members": [{"member": "TiCl2(NH2)", "note": "CCSD(T) is unsure, since its triples move it by 0.71 eV for this value.", "ωB97M-V": 8.49, "PBE0-D3(BJ)": 8.32, "r²SCAN-D4": 8.0, "B2GP-PLYP-D3(BJ)": 8.06, "CCSD(T)": 8.17}, {"member": "TiCl2(NH2)2", "ωB97M-V": 9.96, "PBE0-D3(BJ)": 9.71, "r²SCAN-D4": 9.53, "B2GP-PLYP-D3(BJ)": 9.85, "CCSD(T)": 9.93}], "agreement": {"margin": 0.05, "all methods": {"on_each_member's_sign": {"agree": 2, "disagree": 0}, "on_each_pair's_order": {"agree": 1, "disagree": 0}}, "PBE0-D3(BJ) against ωB97M-V": {"on_each_member's_sign": {"agree": 2, "disagree": 0}, "on_each_pair's_order": {"agree": 1, "disagree": 0}, "mean_difference": -0.21, "mean_absolute_difference_as_percent_of_the_mean_size": 2.3, "mean_absolute_difference_in_changes_between_members_as_percent_of_their_mean_size": 5.4}, "r²SCAN-D4 against ωB97M-V": {"on_each_member's_sign": {"agree": 2, "disagree": 0}, "on_each_pair's_order": {"agree": 1, "disagree": 0}, "mean_difference": -0.46, "mean_absolute_difference_as_percent_of_the_mean_size": 5.0, "mean_absolute_difference_in_changes_between_members_as_percent_of_their_mean_size": 4.1}, "B2GP-PLYP-D3(BJ) against ωB97M-V": {"on_each_member's_sign": {"agree": 2, "disagree": 0}, "on_each_pair's_order": {"agree": 1, "disagree": 0}, "mean_difference": -0.27, "mean_absolute_difference_as_percent_of_the_mean_size": 2.9, "mean_absolute_difference_in_changes_between_members_as_percent_of_their_mean_size": 21.8}, "CCSD(T) against ωB97M-V": {"on_each_member's_sign": {"agree": 2, "disagree": 0}, "on_each_pair's_order": {"agree": 1, "disagree": 0}, "mean_difference": -0.175, "mean_absolute_difference_as_percent_of_the_mean_size": 1.9, "mean_absolute_difference_in_changes_between_members_as_percent_of_their_mean_size": 19.7}}}, {"quantity": "the adiabatic ionisation energy, in eV", "methods_and_checks": ["Single points in PySCF, in a triple-zeta basis with diffuse functions (quadruple zeta for CCSD(T)), on ωB97X-D3(BJ) structures, with a shared spin–orbit shift and, unless the value is vertical, zero-point energy. A member may never have been made. Each ion has the lowest form that any start reached. Other isomers weren't searched for, and may lie lower. The check that follows covers only the members that are marked as within it. On 23 measured adiabatic ionisation energies of transition metals' compounds (small oxides, carbonyls, Cp compounds and three monofluorides), ωB97M-V is off by a mean of 0.22 eV (2.9%), which passes the limit of 5% that was set beforehand, as do its trends."], "members": [{"member": "TiCl2(NH2)", "ωB97M-V": 8.26, "PBE0-D3(BJ)": 8.1, "r²SCAN-D4": 7.83, "B2GP-PLYP-D3(BJ)": 7.91, "CCSD(T)": 8.0}, {"member": "TiCl2(NH2)2", "note": "In the reference determinant of B2GP-PLYP-D3(BJ), TiCl2(NH2)2⁺ is a mixture of spins (⟨S²⟩ is 0.90, against 0.75 for a pure doublet), which makes B2GP-PLYP-D3(BJ) less sure.", "ωB97M-V": 9.2, "PBE0-D3(BJ)": 8.99, "r²SCAN-D4": 8.86, "B2GP-PLYP-D3(BJ)": 9.18, "CCSD(T)": 9.18}], "agreement": {"margin": 0.05, "all methods": {"on_each_member's_sign": {"agree": 2, "disagree": 0}, "on_each_pair's_order": {"agree": 1, "disagree": 0}}, "PBE0-D3(BJ) against ωB97M-V": {"on_each_member's_sign": {"agree": 2, "disagree": 0}, "on_each_pair's_order": {"agree": 1, "disagree": 0}, "mean_difference": -0.185, "mean_absolute_difference_as_percent_of_the_mean_size": 2.1, "mean_absolute_difference_in_changes_between_members_as_percent_of_their_mean_size": 5.3}, "r²SCAN-D4 against ωB97M-V": {"on_each_member's_sign": {"agree": 2, "disagree": 0}, "on_each_pair's_order": {"agree": 1, "disagree": 0}, "mean_difference": -0.385, "mean_absolute_difference_as_percent_of_the_mean_size": 4.4, "mean_absolute_difference_in_changes_between_members_as_percent_of_their_mean_size": 9.6}, "B2GP-PLYP-D3(BJ) against ωB97M-V": {"on_each_member's_sign": {"agree": 2, "disagree": 0}, "on_each_pair's_order": {"agree": 1, "disagree": 0}, "mean_difference": -0.185, "mean_absolute_difference_as_percent_of_the_mean_size": 2.1, "mean_absolute_difference_in_changes_between_members_as_percent_of_their_mean_size": 35.1}, "CCSD(T) against ωB97M-V": {"on_each_member's_sign": {"agree": 2, "disagree": 0}, "on_each_pair's_order": {"agree": 1, "disagree": 0}, "mean_difference": -0.14, "mean_absolute_difference_as_percent_of_the_mean_size": 1.6, "mean_absolute_difference_in_changes_between_members_as_percent_of_their_mean_size": 25.5}}}, {"quantity": "the adiabatic electron affinity, in eV", "methods_and_checks": ["Single points in PySCF, in a triple-zeta basis with diffuse functions (quadruple zeta for CCSD(T)), on ωB97X-D3(BJ) structures, with a shared spin–orbit shift and, unless the value is vertical, zero-point energy. A member may never have been made. Each ion has the lowest form that any start reached. Other isomers weren't searched for, and may lie lower. The check that follows covers only the members that are marked as within it. On 36 measured adiabatic electron affinities of transition metals' compounds (mostly oxides and carbonyls, with only two halides), ωB97M-V is off by a mean of 0.20 eV (9.8%), which passes the limit of 12% that was set beforehand, as do its trends."], "members": [{"member": "TiCl2(NH2)", "ωB97M-V": 1.32, "PBE0-D3(BJ)": 1.23, "r²SCAN-D4": 1.08, "B2GP-PLYP-D3(BJ)": 1.18, "CCSD(T)": 1.16}, {"member": "TiCl2(NH2)2", "ωB97M-V": 1.76, "PBE0-D3(BJ)": 1.54, "r²SCAN-D4": 1.21, "B2GP-PLYP-D3(BJ)": 1.43, "CCSD(T)": 1.48}], "agreement": {"margin": 0.05, "all methods": {"on_each_member's_sign": {"agree": 2, "disagree": 0}, "on_each_pair's_order": {"agree": 1, "disagree": 0}}, "PBE0-D3(BJ) against ωB97M-V": {"on_each_member's_sign": {"agree": 2, "disagree": 0}, "on_each_pair's_order": {"agree": 1, "disagree": 0}, "mean_difference": -0.155, "mean_absolute_difference_as_percent_of_the_mean_size": 10.1, "mean_absolute_difference_in_changes_between_members_as_percent_of_their_mean_size": 29.5}, "r²SCAN-D4 against ωB97M-V": {"on_each_member's_sign": {"agree": 2, "disagree": 0}, "on_each_pair's_order": {"agree": 1, "disagree": 0}, "mean_difference": -0.395, "mean_absolute_difference_as_percent_of_the_mean_size": 25.6, "mean_absolute_difference_in_changes_between_members_as_percent_of_their_mean_size": 70.5}, "B2GP-PLYP-D3(BJ) against ωB97M-V": {"on_each_member's_sign": {"agree": 2, "disagree": 0}, "on_each_pair's_order": {"agree": 1, "disagree": 0}, "mean_difference": -0.235, "mean_absolute_difference_as_percent_of_the_mean_size": 15.3, "mean_absolute_difference_in_changes_between_members_as_percent_of_their_mean_size": 43.2}, "CCSD(T) against ωB97M-V": {"on_each_member's_sign": {"agree": 2, "disagree": 0}, "on_each_pair's_order": {"agree": 1, "disagree": 0}, "mean_difference": -0.22, "mean_absolute_difference_as_percent_of_the_mean_size": 14.3, "mean_absolute_difference_in_changes_between_members_as_percent_of_their_mean_size": 27.3}}}, {"quantity": "the peak of the total cross section for ionisation by electrons, in Å²", "methods_and_checks": ["The binary-encounter-Bethe (BEB) model, on PySCF's Hartree–Fock orbitals with its threshold moved to DFT's ionisation energy, or on G₀W₀'s levels from ωB97X-D3(BJ). Both have core potentials beyond Ne. On 1 measured peak cross section of a transition metal's compound, BEB on Hartree–Fock's levels is off by 0.30 Å² (2.0%), but that is too few to judge."], "members": [{"member": "TiCl2(NH2)", "BEB on Hartree–Fock's levels": 11.9, "BEB on G₀W₀'s levels": 13.3}, {"member": "TiCl2(NH2)2", "BEB on Hartree–Fock's levels": 14.2, "BEB on G₀W₀'s levels": 16.3}], "agreement": {"BEB on G₀W₀'s levels against BEB on Hartree–Fock's levels": {"on_each_member's_sign": {"agree": 2, "disagree": 0}, "on_each_pair's_order": {"agree": 1, "disagree": 0}, "mean_difference": 1.75, "mean_absolute_difference_as_percent_of_the_mean_size": 13.4, "mean_absolute_difference_in_changes_between_members_as_percent_of_their_mean_size": 30.4}}}, {"quantity": "the mean static electronic polarisability, in Å³", "methods_and_checks": ["ωB97M-V without its VV10 term, in PySCF, with all electrons in x2c-TZVPPall and diffuse functions. The polarisability is the electronic part alone, from the dipole in small static fields. The check that follows covers only the members that are marked as within it. On 16 measured polarisabilities (of hydrides, halides, three metallocenes and OsO4), ωB97M-V is off by a mean of 0.31 Å³ (3.6%), which passes the limit of 6% that was set beforehand, as do its trends."], "members": [{"member": "TiCl2(NH2)", "ωB97M-V": 10.9}, {"member": "TiCl2(NH2)2", "ωB97M-V": 12.7}]}]}